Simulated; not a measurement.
{"formula": "TiSn9O20", "space_group": "C2/m", "property": "point defect", "of": {"defect": "interstitial Sn"}, "method": {"name": "HSE06 supercell at one k-point, with the atoms held where r²SCAN left them after a search in PBEsol, and corrected for its size", "program": "VASP 6.6.1, with our DFT code for the band gap and the permittivities, and pydefect 0.10.1 for the correction", "known_error": "This sort of defect wasn't checked systematically, but donors' levels deeper than 0.1 eV were 0.3 eV from measured ones on average, and anion vacancies' 0.5 eV."}, "notes": ["Charges from +4 to 0 were calculated, in a supercell of 90 atoms whose images lie 10.0 Å apart. There, at one mean-value k-point, away from Γ, VASP relaxed 20 defect structures with PBEsol, and then, with r²SCAN, the best at each charge that the defect held. A relaxation stops, often at its first step in the second functional, once it is predicted to gain under 4 meV more in the first or 8 meV in the second, and that gain is counted. One that runs out of steps may have up to 50 meV left. The size correction (after Kumagai and Oba) uses a static permittivity of 12.7 to 17.0 by axis.", "VASP then ran HSE06 on four of the defect's structures and on the perfect cell, with the atoms held. Those are the states that were stable in r²SCAN or might become so, and the hybrid hasn't tested any other charge. The valence-band top is the perfect cell's highest level, moved by r²SCAN's step from its k-point to the true top, and the gap of 3.3 eV is HSE06's by our DFT code. These values leave out spin–orbit coupling, which hardly changes the ground state's gap.", "But for a few atoms, the crystal's cell is nearly 5 copies of a smaller one. The smaller cell's bands and phonon branches are folded into this one's zone, so a gap may be direct, or a state or mode lie at Γ, only by that folding.", "Only its likeliest places were calculated, so a lower one may have been missed. Only the nearest neighbours are listed, so longer bonds may be left out.", "A shallow level's depth isn't the hybrid's own, since the model takes its mass and permittivity from the study in r²SCAN. In such a compound of Ti, HSE06's gap may be too wide as well as too narrow, and the levels' depths err with it.", "The remaining notes are on the crystal's structure and ground state.", "The gap in r²SCAN is typically 20 to 30% too narrow, by our tests."], "caution": "Some of these results are doubtful; see the notes after them.", "structure": {"cell": {"a": 14.379, "b": 6.705, "c": 7.425, "beta": 92.48}, "sites": [["Ti", "2a", 0, 0, 0], ["Sn", "2c", 0, 0, 0.5], ["Sn", "4i", 0.1976, 0, 0.1988], ["Sn", "4i", 0.1994, 0, 0.7015], ["Sn", "4i", 0.3992, 0, 0.4013], ["Sn", "4i", 0.4012, 0, 0.9022], ["O", "4g", 0, 0.2987, 0], ["O", "4i", 0.0565, 0, 0.2469], ["O", "4i", 0.1329, 0, 0.9428], ["O", "4i", 0.2599, 0, 0.4554], ["O", "4i", 0.338, 0, 0.1451], ["O", "4i", 0.4618, 0, 0.6567], ["O", "8j", 0.1009, 0.1946, 0.5952], ["O", "8j", 0.1999, 0.3056, 0.1976]], "relaxed_in": "r²SCAN", "starting_structure": "a calculated one from the Materials Project"}, "values": {"host_band_gap_eV": 3.27, "stable_charges": [4, 2, 1, 0], "further_charges_may_be_stable": true, "transition_levels": [{"charges": "+4/+2", "above_valence_band_eV": 2.61, "below_conduction_band_eV": 0.66}, {"charges": "+2/+1", "above_valence_band_eV": 3.2, "below_conduction_band_eV": 0.07, "kind": "shallow donor"}, {"charges": "+1/0", "above_valence_band_eV": 3.25, "below_conduction_band_eV": 0.02, "kind": "shallow donor"}]}, "ground_state": {"method": "r²SCAN", "program": "our DFT code", "energy_above_hull_meV_per_atom": 11, "magnetic_order": "none"}, "notes_on_the_results": {"notes": ["As the Fermi level rises through the gap, the defect's charge goes from +4 to +2, then +1, then 0. (+4/+2) lies 2.61 eV above the valence-band top and 0.66 eV below the conduction-band bottom. It takes more than one electron at once, but there the charge +3 lies 0.03 eV higher, so near that a negative U isn't shown. (+2/+1) is shallow: no deeper state of its electron was found, and a hydrogen-like model with a calculated band mass of 0.27 free-electron masses binds it by roughly 0.069 eV. (+1/0) is shallow: no deeper state of its electron was found, and a hydrogen-like model with a calculated band mass of 0.27 free-electron masses binds it by roughly 0.017 eV. No negative state was found to be stable in the gap.", "Counting from the valence-band top, the study from r²SCAN's energies, in the same gap, has (+4/+3) at 2.23 eV; (+3/+2) unsettled at 3.06 eV; (+2/+1) shallow, about 0.069 eV from the conduction-band bottom by a hydrogen-like model; (+1/0) shallow, about 0.017 eV from the conduction-band bottom by a hydrogen-like model. That study's energy at a charge of +3 isn't plain r²SCAN's, whose self-interaction tends to spread a carrier. The trapped electron's energy is taken from its orbital, as calculated in the same structure without that carrier.", "At a charge of +2, it has 4 O at 1.98 to 2.11 Å, and one Sn atom has moved 1.3 Å away from it. At a charge of +4, it has 6 O at 1.95 to 2.12 Å.", "In HSE06 some of the charge is in a band at a charge of +1, so that state is left out.", "With self-interaction taken out, the study in r²SCAN traps an electron 1.04 eV from the conduction-band bottom, at a charge of +3. Methods can differ by half an eV or more on such a carrier, even on one structure.", "No run was made at a negative charge, since the search stops where PBEsol shows no level of the defect's own for more electrons, so such a state isn't ruled out.", "These further numbers aren't settled. A state at a charge of +1 isn't counted, since some of the charge is in a band. If it is counted, then by HSE06's own states, at +4, +3, +2 and +1, (+2/+1) lies 0.42 eV inside the conduction band. The energy of so spread an electron depends on the cell. At its one k-point, the perfect crystal's lowest empty level lies 0.79 eV above the conduction-band bottom, and the electron gains up to 0.12 eV by exchange with itself."]}, "run_times": {"this_property": ["Our DFT code, r²SCAN single point (30 atoms, 36 k-points): 18 s on 4 vCPUs (Intel Xeon).", "Our DFT code, HSE06 single point (30 atoms, 36 k-points): 89 s on 16 vCPUs (AMD EPYC).", "Our DFT code, r²SCAN single point with band energies (30 atoms, 50 k-points, bands at 4 k-points): 29 s on 4 vCPUs (Intel Xeon Platinum 8488C).", "Our DFT code, r²SCAN DFPT Γ-point phonons, permittivity and Born charges with their ground state (30 atoms, 48 k-points, further k-points of its own for the field's response): 3.4 min on 16 vCPUs (AMD EPYC).", "pydefect, finite-size charge corrections, 27 runs: 2 to 4 s each on 4 vCPUs, summing to 76 s.", "Its runs, timed or not, include those on the perfect crystal, and the semilocal search for the defect's structures."]}}